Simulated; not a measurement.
{"material": "amorphous Hf₇₁Al₂₉ oxynitride with 49% N", "family": "amorphous high-κ oxides", "design": {"base": "Hf", "second": "Al", "second_percent": 29, "third": null, "third_percent": 0, "fourth": null, "fourth_percent": 0, "nitrogen": 49}, "nominal_atomic_percent": {"Al": 11.65, "Hf": 28.51, "N": 29.32, "O": 30.52}, "method": "One cell of this glass, which learned potentials quenched from the melt and DFT then relaxed. One cell's values scatter about the glass's. Springs kept the hot anions from pairing. So fast a quench leaves more disorder than a real glass has, and the composition may really crystallise or unmix. VASP then calculated the cells in r²SCAN+rVV10 at one k-point, without spin. A cell counts as relaxed if no force is over 0.15 eV/Å. A learned potential proposes how the ions follow a strain or a field, and directions in which it slides are pinned. That can leave one cell's modulus a fifth too high. The moduli are Voigt's averages, an upper bound. Neighbours are counted within 1.32 times the cation's usual distance to its three nearest anions, and their means are over the cations. The mean bond length averages each kind of bond's median. The formation energy is from the elements' crystals and molecules, whose runs had their own cutoff and k-meshes, with no correction. The electrons' responses are plain r²SCAN's. The spectrum is of independent electrons on a finer mesh, with the empty bands raised by HSE06's shift. Tauc's line is fitted where α is 30,000 to 200,000 per cm, and no gap is given where it ends well below the cells' lowest transitions. The index is at 633 nm, from ε∞ in a finite field, with that spectrum's dispersion.", "check_against_measurements": {"summary": "Against measurements on dense films and bulk glasses of oxides and oxynitrides, this method's mean error, and its root-mean-square error in a change, were: density 1% low and 5% (45 cases); Young's modulus 18% low and 21% (29 cases); index 1% high and 3% (34 cases); dielectric constant κ 3% low and 37% (76 cases); Tauc gap 13% low and 23% (31 cases, and 1 with no value). Over amorphous materials of all sorts, they were 1% high and 2% for 50 bond lengths, and 1% high and 13% for 53 coordination numbers. No formation energy or thermal conductivity was compared.", "properties": {"density": {"bar": "met", "least_change_taken_as_resolved": "12%"}, "Young's modulus": {"bar": "missed, with an error in a change of 21% (23% among films), against a bar of 11% and 64% for predicting no change", "least_change_taken_as_resolved": "26%"}, "refractive index": {"bar": "missed, with an error in a change of 4.1% among films, against a bar of 3.5% and 19% for predicting no change", "least_change_taken_as_resolved": "7%"}, "dielectric constant κ": {"bar": "missed, with an error in a change of 37% (45% among films), against a bar of 15% and 90% for predicting no change", "least_change_taken_as_resolved": "57%"}, "Tauc gap": {"bar": "missed, with an error in a change of 23%, against a bar of 9% and 39% for predicting no change", "least_change_taken_as_resolved": "26%"}, "mean bond length": {"bar": "missed, with an error in a change of 2.7% among films, against a bar of 2% and 22% for predicting no change", "least_change_taken_as_resolved": "4%"}, "mean coordination number": {"bar": "missed, with an error in a change of 13% (15% among films), against a bar of 10% and 69% for predicting no change", "least_change_taken_as_resolved": "17%"}}}, "atoms_in_the_cell": {"Al": 12, "Hf": 29, "N": 30, "O": 31}, "density_g_per_cm3": 8.594, "youngs_modulus_gpa": 196.586, "mean_coordination": 5.488, "mean_bond_length_angstrom": 2.067, "formation_energy_ev_per_atom": -2.577, "static_dielectric_constant": 21.547, "refractive_index": 2.369, "tauc_gap_ev": 3.321, "bulk_modulus_gpa": 165.279, "shear_modulus_gpa": 75.507, "electronic_dielectric_constant": 5.294, "hse06_gap_between_levels_at_gamma_ev": 3.317, "failures": [], "structure_from_the_learned_potential": {"cubic_cell_side_angstrom": 10.746, "positions_angstrom": {"Al": [[10.528, 0.17, 8.426], [5.828, 6.418, 0.197], [1.632, 8.565, 4.493], [9.068, 9.47, 9.904], [5.141, 3.541, 5.674], [8.766, 1.033, 5.656], [9.544, 1.434, 0.72], [8.421, 3.542, 4.487], [3.364, 5.273, 9.967], [10.614, 3.532, 6.346], [1.899, 5.579, 7.35], [5.643, 7.783, 2.566]], "Hf": [[7.602, 6.379, 5.159], [9.611, 5.05, 9.058], [6.899, 0.992, 2.67], [6.984, 8.063, 7.794], [0.587, 9.654, 1.254], [10.598, 4.169, 1.519], [8.675, 6.905, 1.381], [2.511, 0.953, 6.427], [9.975, 7.527, 7.183], [6.54, 5.171, 8.282], [1.37, 2.921, 9.434], [7.041, 3.128, 0.241], [6.301, 9.832, 5.24], [10.568, 5.89, 4.322], [0.645, 7.496, 10.072], [3.919, 10.484, 3.317], [2.816, 0.141, 9.325], [3.493, 2.899, 1.433], [0.8, 0.797, 3.857], [3.822, 8.328, 8.104], [2.452, 3.714, 4.456], [4.519, 6.957, 5.3], [6.134, 10.587, 10.549], [7.556, 2.158, 7.852], [2.554, 5.994, 2.173], [3.295, 8.52, 0.524], [5.793, 4.621, 2.785], [4.518, 2.812, 8.797], [9.37, 8.911, 4.296]], "N": [[8.06, 8.34, 5.921], [5.695, 2.676, 1.779], [7.94, 3.752, 9.101], [0.211, 7.764, 5.369], [7.726, 0.823, 0.777], [0.514, 6.373, 8.297], [1.308, 1.161, 8.236], [5.916, 3.364, 7.291], [8.354, 6.5, 8.254], [4.42, 9.566, 9.787], [4.866, 8.797, 3.948], [10.12, 9.068, 8.427], [5.146, 4.601, 9.933], [6.079, 6.45, 3.764], [0.047, 3.682, 8.148], [1.547, 7.538, 1.237], [0.979, 2.251, 5.318], [10.037, 5.686, 0.258], [3.266, 1.949, 10.29], [2.301, 4.498, 0.512], [4.432, 6.911, 1.343], [9.222, 5.143, 5.621], [5.288, 8.742, 6.734], [1.594, 9.43, 10.17], [9.069, 7.096, 3.342], [9.717, 8.471, 0.529], [1.111, 4.775, 3.101], [6.154, 6.241, 6.575], [3.832, 4.393, 2.872], [2.329, 10.367, 4.74]], "O": [[3.096, 6.843, 6.89], [2.662, 9.761, 7.484], [7.651, 9.927, 3.643], [8.887, 2.769, 6.106], [7.374, 9.463, 9.376], [2.956, 6.993, 9.619], [8.836, 3.078, 1.061], [10.03, 0.011, 5.051], [6.985, 5.231, 1.07], [10.541, 0.693, 2.041], [8.293, 1.814, 3.926], [2.478, 1.926, 2.898], [3.998, 1.173, 7.777], [0.465, 9.288, 3.273], [9.286, 4.361, 3.14], [5.454, 0.708, 4.175], [5.829, 7.029, 9.234], [5.382, 10.421, 1.676], [9.163, 0.895, 7.617], [0.294, 2.548, 0.313], [2.672, 7.179, 4.027], [2.832, 4.328, 8.432], [6.188, 1.661, 9.47], [6.837, 7.793, 1.149], [2.66, 10.013, 1.797], [9.966, 0.269, 10.17], [4.005, 4.888, 5.402], [3.745, 2.394, 5.475], [6.578, 3.837, 4.529], [1.235, 4.836, 5.857], [7.113, 0.656, 6.273]]}}, "structure_relaxed_by_dft": {"cubic_cell_side_angstrom": 10.743, "positions_angstrom": {"Al": [[10.521, 0.15, 8.441], [5.808, 6.42, 0.178], [1.624, 8.571, 4.484], [9.045, 9.454, 9.926], [5.147, 3.52, 5.667], [8.766, 1.016, 5.688], [9.527, 1.441, 0.722], [8.434, 3.523, 4.493], [3.345, 5.273, 9.962], [10.603, 3.548, 6.333], [1.91, 5.575, 7.349], [5.644, 7.793, 2.552]], "Hf": [[7.61, 6.335, 5.137], [9.598, 5.038, 9.055], [6.91, 0.983, 2.672], [7.007, 8.097, 7.794], [0.553, 9.676, 1.233], [10.605, 4.151, 1.508], [8.659, 6.889, 1.393], [2.499, 0.94, 6.44], [9.991, 7.529, 7.182], [6.531, 5.204, 8.273], [1.375, 2.931, 9.418], [7.048, 3.139, 0.236], [6.31, 9.811, 5.215], [10.603, 5.882, 4.323], [0.65, 7.484, 10.08], [3.917, 10.504, 3.322], [2.819, 0.139, 9.326], [3.499, 2.883, 1.435], [0.792, 0.797, 3.855], [3.845, 8.305, 8.11], [2.453, 3.708, 4.458], [4.51, 6.958, 5.298], [6.112, 10.609, 10.537], [7.559, 2.161, 7.853], [2.557, 5.986, 2.17], [3.291, 8.533, 0.556], [5.79, 4.629, 2.789], [4.518, 2.828, 8.789], [9.366, 8.9, 4.275]], "N": [[8.069, 8.32, 5.902], [5.692, 2.686, 1.773], [7.924, 3.764, 9.101], [0.203, 7.768, 5.358], [7.715, 0.839, 0.765], [0.531, 6.37, 8.301], [1.301, 1.155, 8.235], [5.925, 3.368, 7.29], [8.354, 6.51, 8.272], [4.416, 9.559, 9.793], [4.86, 8.805, 3.927], [10.093, 9.05, 8.448], [5.138, 4.626, 9.939], [6.093, 6.47, 3.752], [0.044, 3.676, 8.141], [1.551, 7.545, 1.254], [0.961, 2.257, 5.315], [10.026, 5.677, 0.263], [3.275, 1.951, 10.279], [2.263, 4.486, 0.497], [4.425, 6.909, 1.343], [9.259, 5.107, 5.632], [5.298, 8.705, 6.716], [1.591, 9.424, 10.165], [9.079, 7.065, 3.351], [9.704, 8.461, 0.553], [1.12, 4.762, 3.105], [6.166, 6.248, 6.555], [3.83, 4.383, 2.858], [2.324, 10.36, 4.746]], "O": [[3.104, 6.83, 6.887], [2.696, 9.758, 7.478], [7.652, 9.908, 3.606], [8.866, 2.756, 6.122], [7.365, 9.478, 9.385], [2.947, 6.995, 9.629], [8.827, 3.082, 1.09], [10.012, 0.002, 5.042], [6.98, 5.237, 1.063], [10.526, 0.725, 2.046], [8.291, 1.799, 3.937], [2.474, 1.92, 2.903], [3.987, 1.197, 7.782], [0.467, 9.303, 3.262], [9.314, 4.348, 3.157], [5.468, 0.711, 4.18], [5.809, 7.055, 9.201], [5.362, 10.455, 1.669], [9.15, 0.872, 7.63], [0.256, 2.554, 0.263], [2.657, 7.164, 4.024], [2.83, 4.326, 8.424], [6.179, 1.686, 9.472], [6.829, 7.798, 1.136], [2.651, 10.025, 1.806], [9.978, 0.24, 10.203], [4.034, 4.877, 5.367], [3.74, 2.382, 5.476], [6.596, 3.855, 4.526], [1.258, 4.834, 5.857], [7.104, 0.621, 6.276]]}}, "run_times": ["melt and quench on the learned potential PET-MAD-S 1.6 (with VASP's single points, to correct its pressure), 6 runs (100 to 102 atoms): 6,987 to 9,511 s each on 4 vCPUs (AMD EPYC, Intel Xeon).", "r²SCAN+rVV10 relaxation in VASP, 6 runs (100 to 102 atoms): 401 to 915 s each on 16 vCPUs (AMD EPYC, Intel Xeon).", "r²SCAN response to a field in VASP, 4 runs (100 to 102 atoms): 836 to 1,969 s each on 16 vCPUs (AMD EPYC, Intel Xeon).", "r²SCAN+rVV10 force constants in VASP, 4 runs (100 to 102 atoms): 501 to 774 s each on 16 vCPUs (AMD EPYC, Intel Xeon).", "r²SCAN+rVV10 elastic constants in VASP, 6 runs (100 to 102 atoms): 813 to 1,361 s each on 16 vCPUs (AMD EPYC).", "HSE06 levels in VASP, 4 runs (100 to 102 atoms): 156 to 279 s each on 16 vCPUs (AMD EPYC).", "r²SCAN optical spectrum in VASP, 4 runs (100 to 102 atoms): 504 to 549 s each on 16 vCPUs (AMD EPYC)."]}